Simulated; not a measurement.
{"formula": "Zn2GeO4", "space_group": "R-3", "property": "Seebeck coefficient against doping and temperature", "of": {"carriers": "electrons"}, "method": {"name": "Boltzmann equation at a constant relaxation time, on r²SCAN's bands with spin–orbit coupling", "program": "The DFT code and BoltzTraP2 26.3.1", "known_error": "In our only tests with gaps over 1 eV in r²SCAN, on three oxides and TiCoSb, whose gaps reach 2.2 eV, it fell short of all 14 measured coefficients, typically by a third."}, "notes": ["BoltzTraP2 interpolated the bands from 60 k-points that symmetry leaves distinct, and misses further points near the edges by about 4 meV.", "Each mass is that of one parabolic band with as many electrons and the same conductivity or Seebeck coefficient.", "The values without an axis are for grains of all orientations side by side.", "While one sign of carrier conducts, the coefficient depends on how the relaxation time changes with energy, and not on its length. The second set of values has scattering in proportion to the density of states, which in doped crystals missed measurements by more, nearly always falling short, and sometimes had the wrong sign.", "The highest power factor is sought among the dopings of 10¹⁷ to 10²¹ per cm³ that give the coefficient the carriers' own sign, and leave the Fermi level within 0.5 eV of the gap.", "Doping only moves the Fermi level in the static crystal's bands, which is crude at 10²¹ per cm³. Phonon drag and polarons are left out, and whether the crystal can be so doped or so heated isn't calculated.", "The remaining notes are on the crystal's structure and ground state.", "A real form can lie above another if it is made at high pressure or temperature. DFT can also misrank two forms, as r²SCAN puts rutile above anatase, and hcp Co above bcc.", "The gap in r²SCAN is typically 20 to 30% too narrow, by our tests."], "caution": "Some of these results are doubtful; see the notes after them.", "structure": {"cell": {"a": 14.249, "c": 9.516}, "sites": [["Zn", "18f", 0.0215, 0.2117, 0.0843], ["Zn", "18f", 0.0243, 0.2152, 0.4172], ["Ge", "18f", 0.0196, 0.2143, 0.7498], ["O", "18f", 0.0027, 0.3279, 0.7485], ["O", "18f", 0.0842, 0.2088, 0.9037], ["O", "18f", 0.0877, 0.2106, 0.5976], ["O", "18f", 0.1015, 0.2142, 0.2501]], "relaxed_in": "r²SCAN", "starting_structure": "a measured one from the Crystallography Open Database"}, "values": {"net_doping_per_cm3": [1e+18, 1e+19, 1e+20, 1e+21], "seebeck_coefficient_microvolt_per_K": {"300 K": [-341, -158, -44, null], "600 K": [-431, -239, -85, null], "900 K": [-486, -291, -121, null]}, "seebeck_coefficient_with_scattering_by_density_of_states_microvolt_per_K": {"300 K": [-291, -118, -24, null], "600 K": [-381, -192, -51, null], "900 K": [-433, -239, -78, null]}, "seebeck_coefficient_by_axis_microvolt_per_K": {"a": {"300 K": [-341, -158, -43, null], "600 K": [-431, -239, -84, null], "900 K": [-485, -290, -120, null]}, "c": {"300 K": [-341, -158, -44, null], "600 K": [-432, -239, -85, null], "900 K": [-486, -291, -121, null]}}, "conductivity_over_relaxation_time_1e18_per_ohm_m_s": {"300 K": [0.09, 0.89, 8.1, null], "600 K": [0.087, 0.86, 7.9, null], "900 K": [0.084, 0.83, 7.8, null]}, "conductivity_over_relaxation_time_by_axis_1e18_per_ohm_m_s": {"a": {"300 K": [0.088, 0.87, 7.9, null], "600 K": [0.085, 0.84, 7.7, null], "900 K": [0.081, 0.81, 7.5, null]}, "c": {"300 K": [0.095, 0.93, 8.5, null], "600 K": [0.091, 0.9, 8.4, null], "900 K": [0.088, 0.87, 8.2, null]}}, "fermi_level_above_the_conduction_band_bottom_eV": {"300 K": [-0.04, 0.04, 0.24, null], "600 K": [-0.13, 0.0, 0.23, null], "900 K": [-0.24, -0.06, 0.21, null]}, "conductivity_mass_in_electron_masses": {"300 K": [0.31, 0.32, 0.35, null], "600 K": [0.32, 0.33, 0.35, null], "900 K": [0.34, 0.34, 0.36, null]}, "seebeck_mass_in_electron_masses": {"300 K": [0.3, 0.31, 0.32, null], "600 K": [0.31, 0.31, 0.32, null], "900 K": [0.31, 0.31, 0.33, null]}, "highest_power_factor_over_relaxation_time_1e10_W_per_m_K2_s": {"300 K": 2.3, "600 K": 6.2, "900 K": 11}, "doping_at_that_power_factor_per_cm3": {"300 K": 1e+19, "600 K": 4e+19, "900 K": 8e+19}, "seebeck_coefficient_at_that_power_factor_microvolt_per_K": {"300 K": -135, "600 K": -135, "900 K": -132}, "gap_of_these_bands_eV": 2.73}, "ground_state": {"method": "r²SCAN", "program": "dft", "energy_above_hull_meV_per_atom": 8, "magnetic_order": "none"}, "notes_on_the_results": {"notes": ["The bands have a gap of 2.73 eV, against a gap of 2.73 eV without spin–orbit coupling.", "Within 0.3 eV of their bottom, the conduction bands have minima at Γ (one valley).", "A null Seebeck coefficient at one doping is where the Fermi level would lie over 0.5 eV beyond the gap, which wasn't calculated.", "The remaining notes are on the crystal's structure and ground state.", "The crystal lies 8 meV per atom above another structure of this formula, one from Alexandria in space group P4_122."]}, "run_times": {"this_property": ["r²SCAN+SOC single point with band energies, 3 runs (42 atoms, 3×3×3 k-mesh): from 43 s (bands at 16 k-points) to 74 s (bands at 45 k-points) on 16 vCPUs (AMD EPYC), summing to 3.0 min.", "BoltzTraP2, band interpolation and Boltzmann transport (42 atoms, 28 bands, 60 irreducible k-points): 8 s on 4 vCPUs (AMD EPYC).", "BoltzTraP2, band interpolation and search for valleys (42 atoms, 28 bands, 60 irreducible k-points): 2 s on 4 vCPUs (AMD EPYC).", "Together these used 48 vCPU-minutes."]}}